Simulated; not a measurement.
{"formula": "SrHf4(PO4)6", "space_group": "R-3", "property": "band gap under pressure", "method": {"name": "r²SCAN, from cells of slightly less and more volume with the shape and atoms relaxed, at 0 K", "program": "dft", "known_error": "In our tests of r²SCAN on nine mostly stiff crystals without moments, the gap's dE/d ln V was on average 1.0 eV from the measured one and its dE/dP 7 meV per GPa, though a soft crystal's error per GPa can be many times that."}, "notes": ["The slopes leave out spin–orbit coupling, which can change them.", "The remaining notes are on the crystal's structure and ground state.", "The gap in r²SCAN is typically 20 to 30% too narrow, by our tests."], "caution": "Some of these results are doubtful; see the notes after them.", "structure": {"cell": {"a": 8.682, "c": 23.375}, "sites": [["Sr", "3a", 0, 0, 0], ["Hf", "6c", 0, 0, 0.1493], ["Hf", "6c", 0, 0, 0.355], ["P", "18f", 0.007, 0.2901, 0.748], ["O", "18f", 0.0045, 0.1833, 0.0886], ["O", "18f", 0.0059, 0.8095, 0.1966], ["O", "18f", 0.0584, 0.2193, 0.4024], ["O", "18f", 0.0669, 0.219, 0.6979]], "relaxed_in": "r²SCAN", "starting_structure": "a guess, made by putting other elements into another crystal's structure, and relaxing or resizing it with learned potentials"}, "values": {"gap_slope_with_pressure_meV_per_GPa": null, "gap_slope_with_log_volume_eV": null, "least_direct_gap_slope_with_log_volume_eV": null, "hydrostatic_bulk_modulus_GPa": 61.0}, "ground_state": {"method": "r²SCAN", "program": "dft", "energy_above_hull_meV_per_atom": 0, "band_gap_eV": 5.84, "band_gap_with_spin_orbit_eV": 5.82, "magnetic_order": "none"}, "notes_on_the_results": {"notes": ["With 2% less and more volume (steps of 0.02 in ln V), and the shape and atoms relaxed, the pressure changes by +1.10 and −1.34 GPa, which is a bulk modulus of 61.0 GPa. Each 1% of volume changes a by 0.49% and c by 0.03%.", "The r²SCAN gap changes by +91 meV when squeezed and by −110 meV when stretched. Those make no single slope. The squeezed side alone gives a dE/d ln V of −4.55 eV and the stretched side −5.48, and neither counts as a result.", "The least direct gap changes by +75 meV when squeezed and by −137 meV when stretched. Those make no single slope. The squeezed side alone gives a dE/d ln V of −3.76 eV and the stretched side −6.85, and neither counts as a result."]}, "run_times": {"this_property": ["r²SCAN relaxation in a fixed cell, 5 runs (35 atoms, 98 k-points): from 24 s (2 steps) to 58 s (6 steps) on 16 vCPUs (AMD EPYC), summing to 3.1 min.", "r²SCAN single point with band energies, 3 runs (35 atoms, 25 k-points): from 10 s to 16 s (both of those: bands at 32 k-points) on 16 vCPUs (AMD EPYC), summing to 41 s.", "Together these used 61 vCPU-minutes."]}}